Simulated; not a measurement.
{"formula": "V2Ru3Si2", "space_group": "R3m", "property": "Bader charges", "method": {"name": "r²SCAN, with Bader's analysis of the density", "program": "our DFT code", "known_error": "In our tests on over 100 crystals, our DFT code's and VASP's mean charges of an element differed by 0.01 e in the median, and by about 0.3 e at most, in perchlorates, where our DFT code's match a calculation with all the electrons."}, "notes": ["Sites are numbered by element in the order of the structure's list, and are given only where an element's atoms differ by 0.05 e or more.", "A Bader charge is not an oxidation state: in a salt it's usually smaller, and in an alloy it also counts how the atoms share the space.", "Our own script averages the atoms' charges, and gives any maximum of the density on a bond between two like atoms of a non-metal or metalloid to those atoms.", "Electrons between the atoms, as in an electride, count as an atom's unless the density has a maximum there."], "caution": "The crystal's structure or ground state is in some doubt; see the notes after the results.", "values": {"mean_charges_e": {"V": 1.22, "Ru": -0.97, "Si": 0.24}, "charges_of_unlike_sites_e": {"Ru1": -1.09, "Ru2": -1.14, "Ru3": -0.68, "Si1": 0.33, "Si2": 0.15}, "mean_basin_volumes_Å3": {"V": 9.6, "Ru": 17.1, "Si": 13.4}}, "structure": {"cell": {"a": 4.103, "c": 19.985}, "sites": [["V", "3a", 0, 0, 0], ["V", "3a", 0, 0, 0.4884], ["Ru", "3a", 0, 0, 0.1198], ["Ru", "3a", 0, 0, 0.6185], ["Ru", "3a", 0, 0, 0.8696], ["Si", "3a", 0, 0, 0.2515], ["Si", "3a", 0, 0, 0.74]], "relaxed_in": "r²SCAN", "starting_structure": "a calculated one from the Open Quantum Materials Database"}, "ground_state": {"method": "r²SCAN", "program": "our DFT code", "energy_above_hull_meV_per_atom": 49, "magnetic_order": "none"}, "notes_on_the_results": {"notes": ["The remaining notes are on the crystal's structure and ground state.", "The ground state's bands, in r²SCAN, touch or overlap only slightly, and that functional can close a real gap."]}, "run_times": {"this_property": ["Our DFT code, r²SCAN single point with Bader charges (7 atoms, 864 k-points): 35 s on 4 vCPUs (AMD EPYC)."]}}